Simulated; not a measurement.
{"formula": "CaGa2Cl8", "space_group": "C2/c", "property": "relaxed structure and formation energy", "method": {"name": "r²SCAN+rVV10", "program": "dft", "known_error": "On layered crystals in our tests, it missed measured formation enthalpies by 0.08 eV per atom and volumes by 1.9% on average. Its competing phases and elements may have used any of our builds. Put on one zero, their energies agreed within 0.13 meV per atom in nine of ten, but about one magnetic run in fifty ended in another state."}, "notes": ["DFT took every step of the relaxation. No distortion of lower symmetry was looked for, except any that an order of spins or orbitals brings, so the crystal may be unstable against one.", "The hull is built from a list of measured and predicted phases of these elements, in the same method. Most of those were relaxed by a learned potential and then loosely by DFT, which in a few left the potential's cell as it was.", "A label such as Cl1 counts that element's sites, in the structure's order.", "The formation energy is relative to fcc Ca, α-Ga and Cl₂ molecules.", "The gap of a halide in r²SCAN+rVV10 is typically 25 to 35% too narrow, by our tests."], "caution": "Some of these results are doubtful; see the notes after them.", "values": {"formation_energy_eV_per_atom": -1.788, "energy_above_hull_meV_per_atom": 0, "cohesive_energy_eV_per_atom": 3.5, "band_gap_eV": 4.79, "gap_is_direct": false, "least_direct_gap_eV": 4.85, "density_g_per_cm3": 2.58, "volume_Å3_per_atom": 27.07, "magnetic_order": "none", "dimensions_of_bonding": 2, "is_polar": false, "nearest_neighbours_Å": {"Ga–Cl": 2.18, "Ca–Cl": 2.84}, "neighbours": {"Ca": "8 Cl at 2.84 to 2.96 Å", "Ga": "4 Cl (2 at 2.18 and 2 at 2.19 Å) [GaCl₄ tetrahedron, angles 103 to 112°]", "Cl1": "1 Ga at 2.18 Å and 1 Ca at 2.95 Å", "Cl2": "1 Ga at 2.19 Å and 1 Ca at 2.84 Å", "Cl3": "1 Ga at 2.18 Å and 1 Ca at 2.96 Å", "Cl4": "1 Ga at 2.19 Å and 1 Ca at 2.89 Å"}, "shortest_distances_of_other_pairs_Å": {"Ca–Ga": 3.72}, "lowest_mixture_of_other_formulas": [{"formula": "GaCl3", "space_group": "P2_1/c", "share_of_atoms": 0.727, "formation_energy_eV_per_atom": -1.366, "structure_is_by_analogy": true}, {"formula": "CaCl2", "space_group": "Pbca", "share_of_atoms": 0.273, "formation_energy_eV_per_atom": -2.808, "structure_is_by_analogy": true}], "energy_above_that_mixture_meV_per_atom": -29}, "structure": {"cell": {"a": 21.059, "b": 6.868, "c": 12.27, "beta": 137.86}, "sites": [["Ca", "4e", 0, -0.1391, 0.25], ["Ga", "8f", 0.0897, 0.2709, 0.5329], ["Cl", "8f", 0.0571, 0.1847, 0.1797], ["Cl", "8f", 0.126, 0.2938, 0.7518], ["Cl", "8f", 0.1206, 0.5525, 0.4987], ["Cl", "8f", 0.1687, 0.0343, 0.556]], "relaxed_in": "r²SCAN+rVV10", "before_relaxation": {"source": "a calculated one from the Alexandria database", "space_group": "C2/c", "cell": {"a": 18.051, "b": 9.151, "c": 12.037, "beta": 128.54}, "sites": [["Ca", "4e", 0, 0.0004, 0.25], ["Ga", "8f", 0.0909, 0.2482, 0.5415], ["Cl", "8f", 0.0587, 0.2118, 0.1527], ["Cl", "8f", 0.0989, 0.2202, 0.7332], ["Cl", "8f", 0.1482, 0.4554, 0.5477], ["Cl", "8f", 0.1621, 0.0582, 0.5255]]}}, "notes_on_the_results": {"notes": ["The crystal's relaxation moved far from the starting structure.", "Through its 8 Cl, Ca shares edges with 2 Ga, and corners with 4 Ga. Through its 4 Cl, Ga shares an edge with 1 Ca, and corners with 2 Ca.", "The strongest bonds, judged by their lengths, form layers, and the shortest contact between those is Cl–Cl at 3.44 Å.", "Started from a learned potential's guess instead, DFT relaxes the crystal into another form, which isn't clearly lower.", "The GaCl₃ in the mixture lies 5 meV per atom below a measured form, which is in space group C2/m (COD 8103997).", "The CaCl₂ in the mixture lies 10 meV per atom below a measured form, which is in space group Pnnm (COD 1011280).", "Another structure of this formula, one built by analogy with a form of EuAl₂Cl₈, in space group P2/c, lies 5 meV per atom below the crystal, which counts as a tie, and its volume is about 4% smaller.", "No moments survive from a start with parallel spins.", "The band gap is indirect, from the zone-boundary point k = (1, 0, 0) to Γ. The least direct gap lies at Γ. Here k is in the reciprocal axes of the conventional cell."]}, "run_times": {"relaxation_and_ground_state": ["The learned potential PET-MAD, first guess at the structure, which DFT may not use (22 atoms): 17 s on 4 vCPUs (AMD EPYC).", "r²SCAN+rVV10 single point, 2 runs (22 atoms, spin-polarised): 12 s (16 k-points) and 16 s (18 k-points) on 16 vCPUs (Intel Xeon).", "r²SCAN+rVV10 relaxation, 8 runs (22 atoms): from 8 s (18 k-points, 2 steps) to 30 s (16 k-points, 13 steps) on 16 vCPUs, summing to 2.0 min.", "r²SCAN+rVV10 single point with band energies, 2 runs (22 atoms, 24 k-points): 12 s (bands at 12 k-points) and 35 s (bands at 52 k-points) on 16 vCPUs (Intel Xeon).", "Together these used 53 vCPU-minutes."]}}